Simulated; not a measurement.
{"formula": "Ga7Te10", "space_group": "R32", "property": "Seebeck coefficient against doping and temperature", "of": {"carriers": "electrons"}, "method": {"name": "Boltzmann equation at a constant relaxation time, on r²SCAN's bands with spin–orbit coupling and without rVV10", "program": "The DFT code and BoltzTraP2 26.3.1", "known_error": "In our only tests with gaps over 1 eV in r²SCAN, on three oxides and TiCoSb, whose gaps reach 2.2 eV, it fell short of all 14 measured coefficients, typically by a third. Our checks add no k-points between the lines that a note describes, so a value can occasionally be off by several times what they show, above all where many bands cross near an edge, as in a supercell."}, "notes": ["Each mass is that of one parabolic band with as many electrons and the same conductivity or Seebeck coefficient. Those are of the electrons alone, and count the undoped crystal's own among them.", "The values without an axis are for grains of all orientations side by side.", "While one sign of carrier conducts, the coefficient depends on how the relaxation time changes with energy, and not on its length. The second set of values has scattering in proportion to the density of states, which in doped crystals missed measurements by more, nearly always falling short, and sometimes had the wrong sign.", "The highest power factor is sought among the dopings of 10¹⁷ to 10²¹ per cm³ that give the coefficient the carriers' own sign, and leave the Fermi level within 0.5 eV of the gap.", "Doping only moves the Fermi level in the static crystal's bands, which is crude at 10²¹ per cm³. Phonon drag and polarons are left out, and whether the crystal can be so doped or so heated isn't calculated.", "The remaining notes are on the crystal's structure and ground state.", "Without spin–orbit coupling, a narrow gap in r²SCAN+rVV10 of a compound of Sb, Te, Hg or Tl can be too wide as well as too narrow."], "caution": "Some of these results are doubtful; see the notes after them.", "structure": {"cell": {"a": 14.389, "c": 17.886}, "sites": [["Ga", "6c", 0, 0, 0.069], ["Ga", "18f", 0.0042, 0.4166, 0.7488], ["Ga", "18f", 0.0787, 0.1929, 0.2691], ["Te", "6c", 0, 0, 0.332], ["Te", "9d", 0.5872, 0, 0], ["Te", "9e", 0.1717, 0, 0.5], ["Te", "18f", 0.0316, 0.4665, 0.3954], ["Te", "18f", 0.0532, 0.8621, 0.1279]], "relaxed_in": "r²SCAN+rVV10", "starting_structure": "a measured one from the Crystallography Open Database"}, "values": {"net_doping_per_cm3": [1e+18, 1e+19, 1e+20, 1e+21], "seebeck_coefficient_microvolt_per_K": {"300 K": [-617, -419, -226, -68], "600 K": [-692, -494, -297, -108], "900 K": [-525, -523, -329, -132]}, "seebeck_coefficient_with_scattering_by_density_of_states_microvolt_per_K": {"300 K": [-551, -355, -171, -52], "600 K": [-659, -461, -267, -104], "900 K": [-438, -506, -316, -132]}, "seebeck_coefficient_by_axis_microvolt_per_K": {"a": {"300 K": [-620, -422, -230, -77], "600 K": [-699, -500, -304, -115], "900 K": [-530, -528, -334, -135]}, "c": {"300 K": [-614, -416, -223, -59], "600 K": [-686, -488, -290, -101], "900 K": [-519, -518, -324, -127]}}, "conductivity_over_relaxation_time_1e18_per_ohm_m_s": {"300 K": [0.024, 0.24, 2.2, 15], "600 K": [0.016, 0.16, 1.6, 13], "900 K": [0.02, 0.13, 1.3, 11]}, "conductivity_over_relaxation_time_by_axis_1e18_per_ohm_m_s": {"a": {"300 K": [0.018, 0.18, 1.7, 11], "600 K": [0.013, 0.13, 1.2, 10], "900 K": [0.016, 0.1, 1.0, 8.8]}, "c": {"300 K": [0.036, 0.36, 3.4, 21], "600 K": [0.024, 0.24, 2.3, 17], "900 K": [0.028, 0.19, 1.8, 15]}}, "undoped_seebeck_coefficient_microvolt_per_K": {"600 K": -321, "900 K": -251}, "undoped_seebeck_coefficient_with_scattering_by_density_of_states_microvolt_per_K": {"600 K": -126, "900 K": -101}, "undoped_seebeck_coefficient_by_axis_microvolt_per_K": {"a": {"600 K": -339, "900 K": -255}, "c": {"600 K": -303, "900 K": -246}}, "undoped_conductivity_over_relaxation_time_1e18_per_ohm_m_s": {"600 K": 0.00033, "900 K": 0.014}, "undoped_conductivity_over_relaxation_time_by_axis_1e18_per_ohm_m_s": {"a": {"600 K": 0.00025, "900 K": 0.011}, "c": {"600 K": 0.00048, "900 K": 0.019}}, "undoped_carriers_of_each_sign_per_cm3": {"600 K": 1.3e+16, "900 K": 6.8e+17}, "fermi_level_above_the_conduction_band_bottom_eV": {"300 K": [-0.12, -0.06, 0.0, 0.1], "600 K": [-0.31, -0.19, -0.07, 0.09], "900 K": [-0.49, -0.33, -0.15, 0.06]}, "conductivity_mass_in_electron_masses": {"300 K": [1.2, 1.2, 1.3, 1.9], "600 K": [1.7, 1.7, 1.8, 2.2], "900 K": [2.1, 2.1, 2.2, 2.6]}, "seebeck_mass_in_electron_masses": {"300 K": [2.6, 2.6, 2.6, 2.3], "600 K": [2.3, 2.3, 2.3, 2.0], "900 K": [2.0, 2.0, 2.0, 1.7]}, "highest_power_factor_over_relaxation_time_1e10_W_per_m_K2_s": {"300 K": 12, "600 K": 19, "900 K": 22}, "doping_at_that_power_factor_per_cm3": {"300 K": 2e+20, "600 K": 4e+20, "900 K": 5e+20}, "seebeck_coefficient_at_that_power_factor_microvolt_per_K": {"300 K": -172, "600 K": -182, "900 K": -191}, "gap_of_these_bands_eV": 1.06}, "ground_state": {"method": "r²SCAN+rVV10", "program": "dft", "energy_above_hull_meV_per_atom": 0, "magnetic_order": "none"}, "notes_on_the_results": {"notes": ["The undoped crystal's own electrons and holes change the coefficient by 10 μV/K or more up to 10¹⁸ per cm³ at 900 K, and the second set's often at heavier doping and lower temperature too. Those values hang on the gap, and on giving electrons and holes the same relaxation time. r²SCAN usually makes a gap too narrow. In the DFT code and without spin–orbit coupling, HSE06 gives these bands a gap of 1.58 eV.", "The bands have a gap of 1.06 eV, against a gap of 1.17 eV without spin–orbit coupling.", "Within 0.3 eV of their bottom, the conduction bands have minima at a point near k = (0.36, 0, 0.53) (3 valleys, in one spin–orbit branch), at a point near k = (0, 0.56, 0.36) (6 valleys, in one spin–orbit branch, 0.01 eV higher), at a point near k = (0, 0.47, 0.53) (6 valleys, in one spin–orbit branch, 0.10 eV higher), at the zone-boundary point k = (0.5, 0, 0.5) (3 valleys, in one spin–orbit branch, 0.12 eV higher) and further off at other points. Here k is in the reciprocal axes of the conventional cell. Valleys with a barrier of under 15 meV between them count as one. Where the coupling parts the spins, a valley that is named for a point may lie beside it. Where two bands cross, the interpolation can make the crossing look like a valley.", "The sums count the calculated bands' states within 1.2 eV of the band edges, with BoltzTraP2's limit on the Fermi function's argument (fd._FD_XMAX) set to 60. For the second set, our script finds the mean squared velocity at each energy in bins of 0.005 meV, on up to eight randomly shifted k-meshes.", "BoltzTraP2 interpolated the bands from 346 k-points that symmetry leaves distinct, and misses further points near the edges by about 1 meV. The crystal's lattice planes lie up to 10.2 Å apart, so each k-point near a band edge was put on a line of 12 across the zone, at right angles to those planes. As a check, the sums were repeated with lines of half as many, with other random shifts. That changes the given tables of Seebeck coefficients and conductivities by 1% or less, with a coefficient's size taken as at least 86 μV/K and at most 500.", "The undoped values hang on the gap, and the coefficient above all on the assumption that electrons and holes have the same relaxation time. At 600 K they hold only for a perfect crystal, since a real one's defects can outnumber so few carriers. At 300 K so few carriers cross the gap that they aren't given."]}, "run_times": {"this_property": ["r²SCAN single point, 2 runs (34 atoms): 15 s (3×3×3 k-mesh) and 32 s (54 k-points) on 16 vCPUs (AMD EPYC).", "r²SCAN single point with band energies, 3 runs (34 atoms, 3×3×3 k-mesh): from 40 s (bands at 15 k-points) to 53 s (bands at 34 k-points) on 16 vCPUs (AMD EPYC), summing to 2.3 min.", "r²SCAN+SOC single point with band energies, 5 runs (34 atoms, 3×3×3 k-mesh): from 1.7 min (bands at 12 k-points) to 5.0 min (bands at 42 k-points) on 16 vCPUs (AMD EPYC), summing to 21 min.", "r²SCAN+SOC single point with band energies, 3 runs (34 atoms, 3×3×3 k-mesh): from 12 min to 24 min (both of those: bands at 70 k-points) on 16 vCPUs (Intel Xeon), summing to 49 min.", "BoltzTraP2, band interpolation and Boltzmann transport, 2 runs (34 atoms, 38 bands): 16 s (309 irreducible k-points) and 19 s (346 irreducible k-points) on 4 vCPUs (Intel Xeon).", "BoltzTraP2, band interpolation and search for valleys (34 atoms, 38 bands, 143 irreducible k-points): 2 s on 4 vCPUs (Intel Xeon).", "Together these used 19 vCPU-hours."]}}